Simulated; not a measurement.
{"formula": "Zn8O2(BO3)3(OH)3", "space_group": "R32", "property": "effective masses", "method": {"name": "r²SCAN without spin–orbit coupling or phonons, as the bare bands' conductivity masses, averaged over each edge's carriers at 300 K", "program": "The DFT code and BoltzTraP2 26.3.1", "known_error": "We have no test on bands as narrow as its holes', whose masses depend strongly on the functional, and whose real carriers often hop as small polarons, while in our tests the electrons' masses of 12 semiconductors were 8% off HSE06's."}, "notes": ["A carrier's mass is the harmonic mean over directions.", "The distance to the next band is the least at one k-point, among the states within 0.1 eV of the edge.", "Coordinates of k are in the reciprocal axes of the conventional cell.", "The remaining notes are on the crystal's structure and ground state.", "The gap in r²SCAN is typically 20 to 30% too narrow, by our tests."], "structure": {"cell": {"a": 8.134, "c": 17.562}, "sites": [["Zn", "6c", 0, 0, 0.4075], ["Zn", "18f", 0.0219, 0.7921, 0.7481], ["H", "9d", 0.8596, 0, 0], ["B", "9e", 0.2977, 0, 0.5], ["O", "6c", 0, 0, 0.2958], ["O", "9d", 0.7424, 0, 0], ["O", "9e", 0.4681, 0, 0.5], ["O", "18f", 0.0707, 0.501, 0.111]], "relaxed_in": "r²SCAN", "starting_structure": "a calculated one from the Materials Project"}, "values": {"electron_mass_mₑ": 0.44, "electron_masses_by_direction_mₑ": {"in the ab plane": 0.44, "along c": 0.46}, "electron_density_of_states_mass_mₑ": 0.44, "effective_density_of_conduction_states_at_300_K_per_cm3": 7.3e+18, "conduction_bottom_at": "Γ", "distance_to_the_next_conduction_band_eV": 2.73, "hole_mass_mₑ": 10, "hole_masses_by_direction_mₑ": {"in the ab plane": 9.7, "along c": 11}, "hole_density_of_states_mass_mₑ": 13, "effective_density_of_valence_states_at_300_K_per_cm3": 1.2e+21, "valence_top_at": "zone-boundary point k = (0, 0.5, 1)", "distance_to_the_next_valence_band_eV": 0.0}, "ground_state": {"method": "r²SCAN", "program": "dft", "energy_above_hull_meV_per_atom": 30, "magnetic_order": "none"}, "run_times": {"this_property": ["r²SCAN single point with band energies, 5 runs (28 atoms, 3×3×3 k-mesh): from 11 s (bands at 26 k-points) to 65 s (bands at 320 k-points) on 16 vCPUs (Intel Xeon), summing to 3.0 min.", "BoltzTraP2, band interpolation and Boltzmann transport (28 atoms, 7 bands, 175 irreducible k-points): 5 s on 4 vCPUs (Intel Xeon).", "Together these used 49 vCPU-minutes."]}}